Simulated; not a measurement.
{"formula": "V3Ga", "space_group": "Pm-3n", "property": "the elastic constants, and the bulk, shear and Young's moduli, in a hybrid", "method": {"name": "small strains in a hybrid, starting from the crystal as relaxed in PBE0", "program": "dft", "run_in": "PBE0", "in_general": "The crystal is strained slightly along each independent direction, in the hybrid that relaxed it and its own magnetic order. Each cell's atoms are relaxed on a coarse k-mesh, and r²SCAN's change of stress on a fine one corrects for that, except in a magnetic or correlated insulator, or where a strain nearly closes r²SCAN's gap. The moduli are Hill's means at 0 K. The DFT code relaxes the crystal and each strained cell's atoms, and gives the stresses. Our own scripts combine them and fit the constants.", "caveats": ["The DFT code strained the relaxed crystal in PBE0. Its largest moment is 1.79 μB. Its stresses are corrected for a coarse k-mesh by runs of r²SCAN.", "Those differ slightly, which adds to the error of any difference between the runs, and can by itself fail a check."]}, "caution": "Some of these results are doubtful; see the notes after them.", "structure": {"cell": {"a": 4.896}, "sites": [["V", "6c", 0.25, 0, 0.5], ["Ga", "2a", 0, 0, 0]], "relaxed_in": "PBE0", "starting_structure": "a calculated one from the Materials Project"}, "values": {"bulk_modulus_in_GPa": 120, "shear_modulus_in_GPa": 81, "Young's_modulus_in_GPa": 198}, "notes_on_the_results": {"notes": ["The DFT code strained the relaxed crystal in PBE0. Its largest moment is 1.79 μB. Its stresses are corrected for a coarse k-mesh by runs of r²SCAN. r²SCAN has next to no gap there, so a second coarse mesh checks that correction. With unscreened exchange a metal's shear constants may be further off. HSE06 is poor for d metals. In a magnetic alloy or element, PBE0 has several states of the d orbitals, and one of lower symmetry may lie below this one. In our tests in HSE06 one did in four of eight such metals, by 0.04 to 0.21 eV per atom.", "Elastic constants in GPa (atoms relaxed under strains of about 2%, averaged over magnetic domains): C₁₁ = 232, C₁₂ = 64.5, C₄₄ = 78.8.", "A polycrystal, by Hill's mean: bulk modulus 120 GPa, shear modulus 80.8 GPa, Young's modulus 198 GPa, Poisson's ratio 0.23.", "With 175 k-points on the coarse mesh in place of 108, the bulk and shear moduli are 121 and 83.0 GPa, and single strains' stiffnesses move by up to 11%.", "Held at PBE0's lattice and not its own, and with its atoms relaxed, r²SCAN gives a bulk modulus of 107 GPa and a shear modulus of 64.8 GPa."], "on_the_method": {"caveats": ["With 175 k-points on the coarse mesh in place of 108, the bulk and shear moduli are 121 and 83.0 GPa, and single strains' stiffnesses move by up to 11%.", "r²SCAN has next to no gap there, so a second coarse mesh checks that correction. With unscreened exchange a metal's shear constants may be further off. HSE06 is poor for d metals. In a magnetic alloy or element, PBE0 has several states of the d orbitals, and one of lower symmetry may lie below this one. In our tests in HSE06 one did in four of eight such metals, by 0.04 to 0.21 eV per atom."]}}, "run_times": {"this_calculation": ["r²SCAN relaxation in a fixed cell for the elastic constants, 5 runs (8 atoms, 14×14×14 k-mesh, spin-polarised): from 2.3 min (3 steps) to 24 min (7 steps) on 16 vCPUs, summing to 69 min.", "PBE0 relaxation in a fixed cell for the elastic constants, 3 runs (8 atoms, 108 k-points, spin-polarised): from 4.8 min (2 steps) to 11 min (5 steps) on 16 vCPUs (AMD EPYC), summing to 27 min.", "PBE0 relaxation in a fixed cell for the elastic constants, 2 runs (8 atoms, 108 k-points, spin-polarised): 2.1 min (6 steps) and 2.2 min (5 steps) on 16 vCPUs (AMD EPYC).", "r²SCAN single point for the elastic constants, 9 runs (8 atoms, spin-polarised): from 9 s (108 k-points) to 18 s (175 k-points) on 4 vCPUs (AMD EPYC), summing to 2.2 min.", "r²SCAN single point for the elastic constants, 5 runs (8 atoms, 14×14×14 k-mesh, spin-polarised): 58 s to 3.6 min each on 16 vCPUs, summing to 14 min.", "PBE0 single point for the elastic constants (8 atoms, 175 k-points, spin-polarised): 16 min on 16 vCPUs (AMD EPYC).", "PBE0 single point for the elastic constants, 3 runs (8 atoms, 175 k-points, spin-polarised): 92 s to 2.1 min each on 16 vCPUs (AMD EPYC), summing to 5.5 min.", "Together these used 36 vCPU-hours."]}}